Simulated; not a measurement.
{"formula": "Cu3TaSe2S2", "space_group": "Cmm2", "property": "Bader charges", "method": {"name": "r²SCAN, with Bader's analysis of the density", "program": "our DFT code", "known_error": "In our tests on over 100 crystals, our DFT code's and VASP's mean charges of an element differed by 0.01 e in the median, and by about 0.3 e at most, in perchlorates, where our DFT code's match a calculation with all the electrons."}, "notes": ["A Bader charge is not an oxidation state: in a salt it's usually smaller, and in an alloy it also counts how the atoms share the space.", "Our own script averages the atoms' charges, and gives any maximum of the density on a bond between two like atoms of a non-metal or metalloid to those atoms.", "The values leave out spin–orbit coupling.", "The remaining notes are on the crystal's structure and ground state.", "r²SCAN puts Cu's and Ag's filled d levels too high, so such a compound's gap is typically 0.6 to 1.1 eV too narrow, and can close."], "values": {"mean_charges_e": {"Cu": 0.42, "Ta": 1.77, "Se": -0.68, "S": -0.83}, "mean_basin_volumes_Å3": {"Cu": 14.6, "Ta": 13.6, "Se": 30.9, "S": 27.3}}, "structure": {"cell": {"a": 7.772, "b": 8.015, "c": 5.574}, "sites": [["Cu", "2a", 0, 0, 0], ["Cu", "4c", 0.25, 0.25, 0.4826], ["Ta", "2a", 0, 0, 0.4961], ["Se", "4d", 0.258, 0, 0.7446], ["S", "4e", 0, 0.2335, 0.2534]], "relaxed_in": "r²SCAN", "starting_structure": "a calculated one from the Materials Project"}, "ground_state": {"method": "r²SCAN", "program": "our DFT code", "energy_above_hull_meV_per_atom": 0, "magnetic_order": "none"}, "run_times": {"this_property": ["Our DFT code, r²SCAN single point with Bader charges (8 atoms, 240 k-points): 29 s on 4 vCPUs (AMD EPYC)."]}}